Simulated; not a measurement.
{"formula": "V3WIr6", "space_group": "P2_1/m", "property": "magnetic ground state among collinear orders", "method": {"name": "r²SCAN", "program": "dft", "known_error": "On metals of V to Ni other than oxides and halides in our tests, it told rightly whether a magnet has a net moment or is an antiferromagnet in 82 of 96, made strong magnets' net moments 14% too large on average, and gave moments to 13 of 22 that have no magnetic order. Its competing phases and elements may have used any of our builds. Put on one zero, their energies agreed within 0.13 meV per atom in nine of ten, but about one magnetic run in fifty ended in another state."}, "notes": ["The moments are spins alone, and a site's is that within a sphere whose radius is about 0.4 of its atom's shortest bond.", "A label such as V1 counts that element's sites, in the structure's order.", "The values with spin–orbit coupling rest on a further run, with no atom moved and the spins started along c. All the others leave it out.", "Plain r²SCAN's moments in the antiferromagnetic metals that we tested were about right where the measured ones are large, but 1 to 2 μB too high where those are about 2 μB or less. Plain r²SCAN also gives moments, small or large, to many metals that have no magnetic order."], "caution": "Some of these results are doubtful; see the notes after them.", "values": {"magnetic_order": "antiferromagnetic", "kind_of_order_is_decided_in_this_method": true, "net_moment_μB_per_formula_unit": 0.0, "site_moments_μB": {"V1": [0.89, -0.89], "V3": [0.74, -0.74], "Ir1": [0.04, -0.04], "Ir2": [0.06, -0.06], "Ir3": [0.05, -0.05], "Ir4": [0.03, -0.03], "Ir6": [0.04, -0.04]}, "with_spin_orbit": {"sizes_of_spin_moments_μB": {"V": {"from": 0.01, "to": 0.89}}}, "without_it_on_the_same_k_points": {"sizes_of_spin_moments_μB": {"V": {"from": 0.0, "to": 0.89}}}, "list_of_orders": [{"order": "spins opposed in all of the V3–V3 pairs at 3.80 Å, all of the V1–V1 pairs at 4.63 Å and all of the V1–V3 pairs at 5.50 Å", "energy_meV_per_magnetic_atom": -18.5}, {"order": "spins opposed in all of the V3–V3 pairs at 3.80 Å, none of the V1–V1 pairs at 4.63 Å and all of the V1–V3 pairs at 5.50 Å", "energy_meV_per_magnetic_atom": -18.1}, {"order": "the ground state's order (spins opposed in none of the V3–V3 pairs at 3.80 Å, none of the V1–V1 pairs at 4.63 Å and all of the V1–V3 pairs at 5.50 Å)", "energy_meV_per_magnetic_atom": -16.8}, {"order": "parallel spins", "energy_meV_per_magnetic_atom": 0}]}, "structure": {"cell": {"a": 7.227, "b": 4.361, "c": 9.427, "beta": 109.29}, "sites": [["V", "2e", 0.0877, 0.25, 0.2298], ["V", "2e", 0.3031, 0.25, 0.0328], ["V", "2e", 0.695, 0.25, 0.6339], ["W", "2e", 0.8983, 0.25, 0.4325], ["Ir", "2e", 0.0952, 0.25, 0.7345], ["Ir", "2e", 0.2986, 0.25, 0.5281], ["Ir", "2e", 0.4904, 0.25, 0.3271], ["Ir", "2e", 0.4976, 0.25, 0.8315], ["Ir", "2e", 0.6953, 0.25, 0.1286], ["Ir", "2e", 0.8911, 0.25, 0.9294]], "relaxed_in": "r²SCAN", "starting_structure": "a calculated one from the Alexandria database"}, "ground_state": {"method": "r²SCAN", "program": "dft", "energy_above_hull_meV_per_atom": 43}, "notes_on_the_results": {"notes": ["By their coarse meshes of k-points, the list's energies can be several meV off.", "Spins are parallel out to 5.39 Å, and opposed in all of the V1–V3 pairs at 5.45 Å and in all of the V1–V1 pairs at 6.05 Å.", "This is the lowest state found from 26 collinear starts. The list's distances and energies, per magnetic atom, are from rougher runs with fewer k-points, on the structure relaxed from parallel spins. With the two compared states relaxed and with the full k-points, this state lies 21 meV per magnetic atom below parallel spins. The order that is lowest in the list ends 0.2 meV per magnetic atom above this one. The list leaves out further states, from −16.4 up. The atoms that count as magnetic here are 2/3 of the V."]}}